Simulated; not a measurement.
{"material": "amorphous Si₇Ge₅Te₆₁Se₂₇", "nominal_atomic_percent": {"Ge": 5.0, "Se": 27.0, "Si": 7.0, "Te": 61.0}, "how_its_cells_were_made": "A learned potential (a NEP) cooled 6 melts of about 100 atoms (starting temperature 1200 K) at 0.7 K/ps, under 0.3 GPa, and another, PET-MAD, annealed them. VASP, in r²SCAN+rVV10 without spin, then relaxed each glass's atoms and volume at 0 K. The melts were cooled under a load, which was chosen to bring six trial glasses near their measured densities. So fast a quench leaves more disorder than a real glass has, and the composition may really crystallise or unmix.", "cell": "Number 5 of 6. One cell's values scatter about the glass's.", "atoms_in_the_cell": {"Ge": 5, "Se": 27, "Si": 7, "Te": 61}, "structure": {"method": "A learned potential's quench, last relaxed in r²SCAN+rVV10 by our DFT code.", "cubic_cell_side_angstrom": 15.125, "positions_angstrom": {"Ge": [[13.01, 6.08, 9.05], [9.65, 10.45, 14.58], [7.86, 5.88, 11.67], [3.03, 14.48, 1.56], [6.26, 13.09, 9.52]], "Se": [[10.76, 10.92, 1.54], [12.02, 5.96, 6.86], [11.63, 4.97, 10.68], [13.0, 9.57, 7.61], [12.72, 7.91, 1.04], [11.24, 10.16, 12.78], [0.72, 9.26, 2.47], [11.93, 8.92, 4.43], [9.26, 7.67, 10.88], [0.39, 11.73, 5.92], [14.03, 11.26, 14.6], [0.01, 14.45, 11.14], [11.3, 13.99, 14.91], [11.25, 13.39, 10.06], [15.11, 14.87, 14.51], [8.2, 12.07, 13.74], [9.41, 8.8, 7.23], [4.28, 12.14, 8.6], [6.03, 6.36, 12.93], [0.91, 6.29, 0.17], [13.79, 13.01, 2.46], [10.54, 5.58, 3.26], [14.23, 5.98, 3.53], [9.8, 13.48, 3.42], [7.12, 5.01, 9.55], [12.88, 1.78, 1.51], [2.2, 12.32, 0.82]], "Si": [[12.27, 7.08, 3.12], [12.42, 12.25, 0.8], [0.03, 12.91, 0.59], [11.52, 8.18, 6.59], [12.94, 0.47, 14.8], [14.85, 7.36, 1.73], [10.54, 7.98, 12.75]], "Te": [[5.6, 14.54, 11.62], [4.67, 5.6, 2.41], [2.58, 12.53, 4.79], [5.43, 1.94, 10.41], [12.22, 0.03, 6.13], [3.14, 8.19, 2.1], [5.24, 8.74, 9.19], [6.01, 8.51, 0.5], [1.52, 8.81, 12.96], [2.71, 2.29, 11.11], [6.81, 12.08, 5.81], [3.93, 7.74, 6.36], [6.51, 9.5, 11.69], [2.38, 11.21, 11.84], [2.9, 4.28, 12.92], [2.51, 3.99, 3.2], [0.08, 4.58, 9.09], [12.55, 6.34, 12.64], [9.08, 3.71, 8.53], [6.67, 12.93, 0.82], [4.88, 1.76, 5.35], [12.35, 1.8, 12.72], [14.26, 2.81, 7.23], [14.42, 3.9, 0.67], [5.05, 13.97, 3.09], [8.52, 7.17, 3.56], [1.77, 4.61, 5.7], [9.36, 11.52, 5.14], [8.08, 6.8, 6.19], [9.76, 14.8, 11.64], [7.04, 10.48, 2.06], [8.48, 1.2, 9.68], [3.1, 14.45, 8.38], [2.08, 0.1, 5.27], [9.2, 3.76, 12.64], [12.99, 8.54, 9.97], [14.7, 3.23, 13.1], [1.32, 7.65, 10.45], [6.95, 3.78, 2.34], [3.87, 2.86, 0.11], [3.8, 6.51, 9.89], [7.79, 0.95, 14.72], [3.68, 3.17, 7.31], [8.48, 0.34, 4.21], [4.47, 9.45, 4.23], [1.19, 10.53, 8.03], [10.23, 4.52, 15.11], [3.6, 0.3, 14.3], [1.23, 8.07, 6.77], [6.56, 3.34, 13.96], [4.82, 11.4, 12.99], [7.19, 3.54, 5.07], [7.94, 11.19, 9.96], [13.27, 12.77, 11.49], [9.12, 7.89, 14.89], [0.48, 13.85, 8.66], [10.38, 2.0, 5.45], [9.44, 2.17, 1.52], [1.09, 0.66, 2.7], [12.59, 1.02, 8.64], [7.59, 14.18, 7.53]]}}, "density": {"method": "The volume that VASP's r²SCAN+rVV10 gave after the learned potential's quench.", "known_error": "It was about 4% under the measured density in 32 chalcogenide glasses and films.", "g_per_cm3": 5.03}, "thermal_conductivity": {"method": "Calculated by the harmonic theory of Allen and Feldman, in r²SCAN+rVV10 without spin, by our plane-wave PAW DFT code. That relaxed the cell's atoms again at its volume, to 0.003 eV/Å, and found its force constants by perturbation theory, at 300 eV and Γ. They were interpolated to 4×4×4 wavevectors. The long-ranged forces of the Born charges are left out in this cell, where the filled and empty levels at that k-point, which may be a defect's, lie within 0.5 eV, and the levels there are smeared by 0.05 eV. A mode's diffusivity sums its couplings to the others by the heat flux, and we gave that sum's delta function a Gaussian's standard deviation of 0.29 meV, which is four spacings of the lower half of the modes. The modes have Bose–Einstein statistics, and the structure is frozen at every temperature. Anharmonicity, the long free paths of sound waves, any electrons' heat and a film's interfaces are left out.", "known_error": "It usually reads low, and it failed its check on changes. For about 35 chalcogenide glasses and films at room temperature, it gave a median of about 0.75 of the measured value, and 0.6 to 1.15 for eight in ten. Most bulk selenides read about 0.7, as did Ge₂Sb₂Te₅, the best-measured film, while one laboratory's films and two Te-rich glasses mostly read high. It followed the changes among bulk Ge–Ga–Se glasses, but among like tellurides it did worse than assuming none. Other temperatures are unchecked, and many such glasses soften or crystallise below 600 K.", "at_300_k_w_per_m_k": 0.121, "along_x_y_and_z_at_300_k_w_per_m_k": [0.129, 0.12, 0.112], "by_temperature_w_per_m_k": {"100 K": 0.115, "150 K": 0.118, "200 K": 0.12, "250 K": 0.12, "300 K": 0.121, "400 K": 0.121, "500 K": 0.121, "600 K": 0.121}}, "run_times": ["r²SCAN+rVV10 relaxation, perturbation theory and Allen–Feldman sums in our DFT code (100 atoms): 5,421 s on 16 vCPUs (Intel Xeon)."]}